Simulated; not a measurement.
{"formula": "AgAu6Bi", "space_group": "P4/mmm", "property": "optical response and colour of a metal", "method": {"name": "r²SCAN", "program": "dft", "known_error": "In our tests on 21 metals, its reflectance near 633 nm missed the measured one by 4 percentage points in the median, but by 19 to 28 in copper, TiN and AuAl₂, and in an earlier test by 38 in VN."}, "notes": ["The spectrum is that of independent particles, without local fields or spin–orbit coupling. The free electrons' damping isn't calculated, but taken as 0.1 eV. The transitions between bands are smeared by 0.1 eV, and their lifetimes, which would smooth peaks and dips, are left out.", "A reflectance is a flat surface's at normal incidence, and the colour is that of its mirror reflection in daylight. They and ε are means over polarisations. The film is free-standing and has that mean ε, and the sunlight is AM1.5G. The sphere is far smaller than the wavelength, and a value for a range is a mean over photon energy.", "r²SCAN puts the filled d bands of Au too high, so any transitions from them begin too low, in a true metal by some tenths of an eV.", "The lowest plasmon is taken as the first energy at which ε₁ rises through zero with an ε₂ under 2, or under 5 if that zero is sharp."], "values": {"unscreened_plasma_energy_of_free_electrons_eV": 5.81, "least_unscreened_plasma_energy_over_polarisations_eV": 5.59, "polarisation_of_plasmon_and_onset": "none, as they are those of the mean ε", "lowest_plasmon_eV": null, "interband_onset_eV": null, "reflectance_percent": {"450 nm": 60, "550 nm": 67, "633 nm": 74, "650 nm": 75}, "permittivity_at_633_nm": {"ε1": -17, "ε2": 16}, "interband_ε2": {"0.5 eV": 88, "0.75 eV": 72, "1 eV": 62, "1.25 eV": 33, "1.5 eV": 27, "2 eV": 15, "3 eV": 9.2, "5 eV": 5.8}, "plasmonic_quality_−ε1/ε2_at_633_nm": 1.0, "colour_CIELAB": {"L*": 86, "a*": 2, "b*": 7, "C*": 7}, "sunlight_absorbed_by_an_opaque_piece_percent": 28, "daylight_through_a_10_nm_film_percent": 27, "width_of_hyperbolic_range_eV": 0.0, "absorption_of_a_small_sphere_in_water_um2_per_um3": {"400 to 700 nm": 19, "700 to 1350 nm": 3.1}, "mean_interband_ε2_from_800_to_2500_nm": 55}, "structure": {"cell": {"a": 4.259, "c": 8.36}, "sites": [["Ag", "1a", 0, 0, 0], ["Au", "1c", 0.5, 0.5, 0], ["Au", "1d", 0.5, 0.5, 0.5], ["Au", "4i", 0, 0.5, 0.2335], ["Bi", "1b", 0, 0, 0.5]], "relaxed_in": "r²SCAN", "starting_structure": "a calculated one from the Alexandria database"}, "ground_state": {"method": "r²SCAN", "program": "dft", "energy_above_hull_meV_per_atom": 73, "magnetic_order": "none"}, "notes_on_the_results": {"notes": ["The free electrons' plasma energy is 5.81 eV (5.9 across c and 5.6 along c). The mean ε₁ first rises through zero at 9.38 eV, but with an ε₂ of 2.5 that is too damped to count as a plasmon. With such a loss a zero counts only if its width is under a fifth of its energy, and this one's width is 6.66 eV. The mean ε has no plasmon up to 23 eV.", "The mean ε₂ of the transitions between bands is already over 1 at 0.3 eV, the lowest energy that is looked at, so no onset is given.", "At 633 nm, depending on the polarisation, it reflects 75% across c and 71% along c, a contrast of 4 points.", "The absorption of a small sphere of it in water has no strong, clear peak between 0.5 and 5 eV, but rises to 81 μm² per μm³ by 5 eV. The sphere's plasmon needs ε₁ near −3.5 and a small ε₂.", "The remaining notes are on the crystal's structure and ground state.", "Spin–orbit coupling takes the ground state's density of states at the Fermi level from 0.30 to 0.37 per eV per atom."]}, "run_times": {"this_property": ["r²SCAN single point with independent-particle optics (8 atoms, 384 k-points, 192-point k-mesh for the optics, 121 bands, k·p interpolation between the k-points): 97 s on 4 vCPUs (Intel Xeon)."]}}